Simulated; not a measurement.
{"formula": "K3Fe2O4", "space_group": "Fdd2", "property": "magnetic ordering temperature, exchange couplings and magnons", "method": {"name": "r²SCAN linear response, with a classical Monte Carlo", "program": "The DFT code and UppASD 6.0.2"}, "notes": ["The spins are turned slightly, with all the electrons free to relax, and the energy is mapped on E = −Σ J e·e over pairs of unit vectors, so a positive J favours parallel spins.", "In a ferrimagnet the Curie–Weiss temperature describes only the susceptibility far above the transition, and says little about the transition itself.", "The response leaves out the U with which the crystal was relaxed.", "The Curie–Weiss temperature is much rougher than an ordering temperature, and can have the wrong sign where couplings compete.", "A coupling's neighbours are the number of such pairs that an atom of its first site has, on average.", "An element's sites are numbered as they come in the structure.", "The remaining notes are on the crystal's structure and ground state.", "In our tests on oxides, the gap in r²SCAN with a U missed measured ones by 0.5 eV on average, and was about as often too wide as too narrow.", "r²SCAN+U can choose the wrong magnetic order, or give one to a crystal that really has none.", "With a U, an order of the d orbitals can distort a crystal far more than it really does."], "caution": "The crystal's structure or ground state is in some doubt; see the notes after the results.", "values": {"curie_temperature_K": 308, "mean_field_temperature_K": 514, "curie_weiss_temperature_K": -504, "model_keeps_the_order": true, "magnon_bandwidth_meV": 73, "spin_wave_stiffness_meV_Å2": 1040, "exchange_stiffness_pJ_per_m": 2.9, "mean_spins_with_what_they_induce_μB": {"Fe1": 3.74, "Fe2": 4.75}, "chief_couplings": [{"pair": "Fe1–Fe2", "distance_Å": 3.55, "neighbours": 2, "spins": "opposed", "J_meV": -44.4}, {"pair": "Fe1–Fe2", "distance_Å": 3.95, "neighbours": 2, "spins": "opposed", "J_meV": -22.4}, {"pair": "Fe2–Fe2", "distance_Å": 6.77, "neighbours": 4, "spins": "parallel", "J_meV": -0.8}]}, "structure": {"cell": {"a": 5.985, "b": 11.438, "c": 16.758}, "sites": [["K", "8a", 0, 0, 0], ["K", "8a", 0, 0, 0.218], ["K", "8a", 0, 0, 0.606], ["Fe", "8a", 0, 0, 0.414], ["Fe", "8a", 0, 0, 0.8001], ["O", "16b", 0.0159, 0.1825, 0.1121], ["O", "16b", 0.1201, 0.1188, 0.7343]], "relaxed_in": "r²SCAN+U (U = 2.5 eV on Fe)", "starting_structure": "a measured one from the Crystallography Open Database"}, "ground_state": {"method": "r²SCAN+U", "program": "dft", "energy_above_hull_meV_per_atom": 36, "magnetic_order": "ferrimagnetic"}, "notes_on_the_results": {"notes": ["In this calculation it is an insulator. The moment on O2 (0.15 μB) counts as induced, and not as a spin. Induced moments are by Hirshfeld's partitioning.", "All of one atom's couplings add up to: Fe1 +134, Fe2 +131 meV. In such a sum each counts as positive where it favours this order. The model fades them out between 7 and 14 Å, and each sum is of the faded ones, though the chief couplings are given whole. In the model, parallel spins lie 133 meV per spin above this order, with the structure held.", "In the model this order is stable against every small turn, so no spiral, canting or other order lies lower.", "The magnons are from linear spin-wave theory without anisotropy. Their stiffness is the geometric mean of three principal values that run from 680 to 1700 meV Å².", "The response is on a k-mesh of 96 points, with a smearing of 0.05 eV.", "With the same couplings, quantum spins that all had one S would have mean-field and Curie–Weiss temperatures (S + 1)/S times as large as these classical ones. But the model's moments differ in size, and if the real spins do too, no such factor holds.", "For Cr, Mn, Fe and Ni, r²SCAN's couplings are usually too strong (judging by Alaei et al., arXiv:2504.15764). Classical spins order too low, which partly hides that in the temperature.", "The remaining notes are on the crystal's structure and ground state.", "The crystal's relaxation began in space group Fddd with 18 atoms in the primitive cell, and didn't keep that symmetry.", "The lowest calculated mixture of competing phases rests on the fitted energy of Fe, with which that metal's compounds are usually off by 0.1 eV for each of its atoms, and seldom by over 0.3. Alloys and other metal-rich compounds of Fe are left out in r²SCAN+U, and one of them might lower the mixture."]}, "run_times": {"this_property": ["r²SCAN single point (18 atoms, 75 k-points, spin-polarised, light settings): 58 s on 4 vCPUs (AMD EPYC).", "r²SCAN single point with exchange couplings (18 atoms, 96 k-points, spin-polarised): 3.0 min on 16 vCPUs (AMD EPYC).", "UppASD, classical Heisenberg Monte Carlo temperature scan with the model's ground state and spin waves (4 spins and 308 couplings per cell, supercells of some thousands of spins): 2.3 min on 2 vCPUs (AMD EPYC).", "Together these used 56 vCPU-minutes."]}}